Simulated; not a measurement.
{"material": "amorphous Zr₀.₉Hf₀.₁O₂ on 4H-SiC", "family": "amorphous insulators on GaN and silicon carbide", "design": {"channel": "4H-SiC", "host": "Zr", "guest": "Hf", "share": 0.1, "nitrogen": 0}, "what": "one cell of amorphous Zr₀.₉Hf₀.₁O₂", "formula": "Hf3Zr30O66", "method": "Quenched from the melt with the learned potential PET-MAD, which also gave the vibrations, and relaxed with its cell in r²SCAN (our DFT code). The gap with vibrations is from one snapshot, so its difference from the gap at rest is noisy. A gap is at Γ. It passes over one filled level for every 20 anions, and up to as many empty ones that are spread over fewer than ten atoms. The optical permittivity is from r²SCAN in VASP.", "check_against_measurements": {"summary": "Barriers for holes were compared with 18 photoemission values from three groups, mostly of simple oxides on GaN. A change of insulator within one group's values was 0.63 eV off, against 1.03 eV for predicting no change, but among the metal oxides alone it was hardly better than predicting no change. Barriers for electrons failed the same check (1.6 eV off, no better than no change), and oxynitrides, the interface's own dipole and the other properties are unchecked.", "properties": {"barrier for holes": {"bar": "missed, with an error in a change of 0.63 eV, where 0.5 was allowed and predicting no change gives 1.03", "least_change_taken_as_resolved": "0.65 eV"}}, "failed": {"barrier for electrons": "an error in a change of 1.63 eV, against a bar of 0.50 and 1.60 for predicting no change"}}, "known_limit": "Against 12 measured cases on GaN and SiC, ten of this method's conduction edges were within about 0.8 eV, as often high as low. MgO's was about 3 eV too low, and that of an oxide of Al and Ti 1.5 eV too high. So a change in the barrier for electrons between insulators was no better than predicting none.", "caveats": ["By our own rule, a cell is partly crystallised if its cations' strongest Bragg peak is over half a perfect crystal's. Glassy ones have 0.15 to 0.4 of it, and some lie between.", "The hybrid's gaps of these glasses can miss those of real films by about 2 eV either way. Silica's is 9.9 eV against a measured 8.9 (Afanas'ev and Stesmans, 2000), and MgO's barriers on GaN are 2.3 eV for holes and 0.1 for electrons, against a measured 1.2 and 2.8 (Supardan and colleagues, 2019)."], "quench_ps": 13.8, "partly_crystallised": false, "density_g_cm3": 5.664, "optical_permittivity_zz": 4.465, "gap_ev": {"r2scan": 4.305, "hse06": 5.372, "dielectric_dependent_pbe0": 5.893, "dielectric_dependent_pbe0_with_vibrations": 5.587}, "cations": {"Hf": {"anions_around": 6.333, "median_bond_angstrom": 2.075}, "Zr": {"anions_around": 6.633, "median_bond_angstrom": 2.136}}, "largest_force_left_ev_angstrom": 0.038, "structure_from_learned_potential": {"lattice_angstrom": [[10.84, 0.0, 0.0], [0.0, 10.84, 0.0], [0.0, 0.0, 10.84]], "sites_fractional": [["O", 0.6319, 0.3408, 0.2943], ["Zr", 0.4072, 0.2514, 0.9437], ["Zr", 0.0286, 0.9258, 0.2513], ["Zr", 0.6271, 0.5063, 0.7325], ["O", 0.4615, 0.6817, 0.0489], ["O", 0.4067, 0.4433, 0.0036], ["O", 0.0033, 0.0047, 0.4286], ["Zr", 0.3417, 0.9164, 0.0684], ["Zr", 0.3888, 0.9204, 0.7418], ["Zr", 0.3238, 0.3739, 0.217], ["O", 0.364, 0.6733, 0.4191], ["O", 0.2625, 0.2721, 0.0805], ["Zr", 0.1251, 0.9196, 0.5651], ["Zr", 0.632, 0.006, 0.0009], ["O", 0.0616, 0.3228, 0.709], ["O", 0.2106, 0.531, 0.1682], ["O", 0.4835, 0.0235, 0.1298], ["O", 0.294, 0.795, 0.6146], ["Zr", 0.7526, 0.3366, 0.4298], ["O", 0.2178, 0.5919, 0.7603], ["Zr", 0.8658, 0.9511, 0.7972], ["Hf", 0.0402, 0.737, 0.009], ["O", 0.9265, 0.8643, 0.0954], ["O", 0.2814, 0.2807, 0.8191], ["O", 0.7888, 0.6353, 0.5003], ["O", 0.4542, 0.6293, 0.8053], ["O", 0.0437, 0.1304, 0.9062], ["O", 0.3652, 0.8153, 0.2414], ["O", 0.8426, 0.3094, 0.8909], ["Zr", 0.85, 0.4989, 0.9675], ["O", 0.9937, 0.0337, 0.6677], ["O", 0.6807, 0.6882, 0.7438], ["Zr", 0.6149, 0.7253, 0.9235], ["O", 0.2083, 0.21, 0.5643], ["O", 0.7048, 0.1218, 0.1392], ["O", 0.1941, 0.9944, 0.1668], ["O", 0.6503, 0.5205, 0.9368], ["Zr", 0.3267, 0.5975, 0.9339], ["O", 0.0128, 0.3175, 0.0858], ["O", 0.2687, 0.4644, 0.54], ["O", 0.0222, 0.7594, 0.6128], ["O", 0.2768, 0.9911, 0.4725], ["Zr", 0.1172, 0.3707, 0.5119], ["O", 0.536, 0.5771, 0.5858], ["O", 0.1575, 0.3401, 0.3223], ["O", 0.7352, 0.1486, 0.4003], ["Zr", 0.5658, 0.1559, 0.2683], ["O", 0.4954, 0.0313, 0.3968], ["O", 0.5285, 0.3519, 0.7921], ["Hf", 0.3758, 0.1564, 0.4945], ["O", 0.5519, 0.1346, 0.8894], ["O", 0.7726, 0.3782, 0.0974], ["Zr", 0.6733, 0.7592, 0.5683], ["O", 0.6747, 0.5982, 0.1984], ["O", 0.645, 0.8284, 0.1033], ["O", 0.455, 0.5108, 0.2421], ["O", 0.466, 0.884, 0.9111], ["O", 0.1194, 0.7727, 0.1754], ["O", 0.8899, 0.7946, 0.3234], ["Zr", 0.5944, 0.4379, 0.1169], ["O", 0.9397, 0.5958, 0.1347], ["O", 0.8006, 0.6863, 0.9789], ["O", 0.7721, 0.147, 0.6935], ["O", 0.4997, 0.2744, 0.1203], ["O", 0.2295, 0.7634, 0.9692], ["Zr", 0.8802, 0.3261, 0.7119], ["Zr", 0.5895, 0.2033, 0.7008], ["Zr", 0.8563, 0.2033, 0.0541], ["Zr", 0.4135, 0.8644, 0.4444], ["O", 0.7875, 0.9083, 0.6076], ["Zr", 0.1349, 0.1427, 0.065], ["O", 0.0353, 0.5691, 0.9241], ["O", 0.588, 0.7817, 0.3878], ["Zr", 0.5133, 0.6874, 0.2415], ["O", 0.9172, 0.2572, 0.5261], ["Zr", 0.0312, 0.6155, 0.7396], ["O", 0.1249, 0.8041, 0.403], ["Zr", 0.3531, 0.6089, 0.6123], ["O", 0.2158, 0.9856, 0.7234], ["O", 0.0062, 0.5164, 0.5836], ["Zr", 0.1576, 0.1661, 0.7594], ["O", 0.5122, 0.8582, 0.6101], ["O", 0.6956, 0.8886, 0.859], ["O", 0.2922, 0.0685, 0.9566], ["O", 0.9812, 0.8089, 0.8428], ["O", 0.5323, 0.2493, 0.5341], ["O", 0.8541, 0.5125, 0.7739], ["Zr", 0.9623, 0.6732, 0.4573], ["O", 0.8117, 0.0621, 0.9385], ["O", 0.3888, 0.2374, 0.3287], ["O", 0.8917, 0.417, 0.3423], ["Zr", 0.7999, 0.7387, 0.1667], ["Zr", 0.0265, 0.444, 0.2204], ["Hf", 0.2185, 0.677, 0.2941], ["O", 0.7167, 0.3791, 0.6194], ["O", 0.9765, 0.0951, 0.1671], ["O", 0.438, 0.0851, 0.6733], ["O", 0.0862, 0.5673, 0.368], ["Zr", 0.8585, 0.0736, 0.5232]]}, "structure_after_r2scan": {"lattice_angstrom": [[10.836, -0.158, -0.061], [-0.158, 10.832, 0.385], [-0.061, 0.385, 10.827]], "sites_fractional": [["O", 0.6265, 0.3458, 0.2946], ["Zr", 0.4066, 0.2617, 0.9354], ["Zr", 0.0343, 0.9189, 0.2528], ["Zr", 0.653, 0.5114, 0.7208], ["O", 0.4849, 0.658, 0.0425], ["O", 0.404, 0.4489, 0.9766], ["O", 0.0045, 0.9906, 0.4257], ["Zr", 0.3339, 0.931, 0.0597], ["Zr", 0.3944, 0.8915, 0.7356], ["Zr", 0.3125, 0.3696, 0.219], ["O", 0.3675, 0.6684, 0.4135], ["O", 0.2544, 0.2777, 0.0747], ["Zr", 0.1256, 0.9037, 0.5647], ["Zr", 0.6272, 0.0068, 0.0082], ["O", 0.0711, 0.2891, 0.7158], ["O", 0.1988, 0.5291, 0.1694], ["O", 0.4711, 0.0335, 0.1252], ["O", 0.2786, 0.7816, 0.6044], ["Zr", 0.739, 0.3304, 0.4373], ["O", 0.2184, 0.5805, 0.7648], ["Zr", 0.8843, 0.9832, 0.8245], ["Hf", 0.0398, 0.7421, 0.0045], ["O", 0.9292, 0.8654, 0.0931], ["O", 0.2991, 0.275, 0.7938], ["O", 0.7618, 0.6165, 0.5356], ["O", 0.4325, 0.6935, 0.7989], ["O", 0.0372, 0.1008, 0.9008], ["O", 0.3688, 0.8105, 0.2212], ["O", 0.8572, 0.3165, 0.8992], ["Zr", 0.8482, 0.5033, 0.9683], ["O", 0.0047, 0.0253, 0.6638], ["O", 0.6704, 0.703, 0.7381], ["Zr", 0.6203, 0.7346, 0.9129], ["O", 0.2244, 0.1992, 0.5715], ["O", 0.6933, 0.1204, 0.1504], ["O", 0.1909, 0.0045, 0.1645], ["O", 0.6521, 0.5262, 0.9228], ["Zr", 0.3247, 0.6113, 0.9293], ["O", 0.0034, 0.3232, 0.1025], ["O", 0.2636, 0.4623, 0.5466], ["O", 0.0154, 0.7377, 0.5875], ["O", 0.2825, 0.9959, 0.4892], ["Zr", 0.1238, 0.35, 0.5251], ["O", 0.5252, 0.5679, 0.6], ["O", 0.1483, 0.3364, 0.3316], ["O", 0.7434, 0.153, 0.3985], ["Zr", 0.5603, 0.1658, 0.2663], ["O", 0.4902, 0.0324, 0.3926], ["O", 0.5464, 0.3551, 0.7831], ["Hf", 0.3921, 0.1499, 0.5061], ["O", 0.5538, 0.1464, 0.8978], ["O", 0.7587, 0.3842, 0.0965], ["Zr", 0.6663, 0.7755, 0.5553], ["O", 0.6729, 0.5957, 0.2068], ["O", 0.6444, 0.8287, 0.1102], ["O", 0.4416, 0.5095, 0.2362], ["O", 0.4674, 0.8966, 0.9192], ["O", 0.1204, 0.7739, 0.1711], ["O", 0.8971, 0.7679, 0.3275], ["Zr", 0.5792, 0.4574, 0.1057], ["O", 0.9388, 0.5957, 0.1316], ["O", 0.7993, 0.6918, 0.9794], ["O", 0.7932, 0.1416, 0.7091], ["O", 0.491, 0.2874, 0.12], ["O", 0.2326, 0.7698, 0.9682], ["Zr", 0.8962, 0.3283, 0.7162], ["Zr", 0.6057, 0.2015, 0.7127], ["Zr", 0.8419, 0.2127, 0.0713], ["Zr", 0.3898, 0.8662, 0.4249], ["O", 0.7759, 0.9196, 0.578], ["Zr", 0.1211, 0.1494, 0.0623], ["O", 0.0337, 0.578, 0.9239], ["O", 0.5866, 0.7845, 0.3784], ["Zr", 0.5153, 0.6886, 0.2413], ["O", 0.9238, 0.2631, 0.523], ["Zr", 0.0352, 0.6125, 0.7356], ["O", 0.1708, 0.8263, 0.3861], ["Zr", 0.3501, 0.6059, 0.6098], ["O", 0.224, 0.9597, 0.7282], ["O", 0.0015, 0.488, 0.6026], ["Zr", 0.1782, 0.1383, 0.7656], ["O", 0.4974, 0.8463, 0.5885], ["O", 0.7052, 0.9053, 0.8628], ["O", 0.2758, 0.0841, 0.9464], ["O", 0.9868, 0.8236, 0.8402], ["O", 0.5579, 0.2432, 0.5322], ["O", 0.8568, 0.521, 0.7735], ["Zr", 0.9257, 0.6216, 0.4568], ["O", 0.8055, 0.0749, 0.9614], ["O", 0.3851, 0.2423, 0.3384], ["O", 0.876, 0.4567, 0.3602], ["Zr", 0.8012, 0.7354, 0.1646], ["Zr", 0.0212, 0.4487, 0.2325], ["Hf", 0.2179, 0.6734, 0.2922], ["O", 0.7294, 0.3696, 0.6266], ["O", 0.9713, 0.0926, 0.1705], ["O", 0.4591, 0.0704, 0.681], ["O", 0.0865, 0.569, 0.3758], ["Zr", 0.8736, 0.0735, 0.5204]]}, "run_times": ["r²SCAN and HSE06 on the channel's crystal in our DFT code (8 atoms): 8 s on 16 vCPUs (Intel Xeon).", "melt, quench and vibrations of the glass with PET-MAD, 6 runs (99 atoms): 2,124 to 2,845 s each on 4 vCPUs (AMD EPYC).", "r²SCAN relaxation of the glass in our DFT code, 6 runs (99 atoms): 138 to 307 s each on 16 vCPUs (AMD EPYC).", "levels of the glass in our DFT code, once with HSE06 and twice with dielectric-dependent PBE0, 6 runs (99 atoms): 221 to 571 s each on 16 vCPUs (AMD EPYC, Intel Xeon).", "melt and quench of the insulator on the channel with PET-MAD, 10 runs (273 atoms): 1,238 to 2,720 s each on 16 vCPUs (AMD EPYC).", "r²SCAN relaxation of the stack in our DFT code, 10 runs (369 atoms): 180 to 491 s each on 16 vCPUs (AMD EPYC)."]}